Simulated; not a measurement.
{"formula": "C12H12Cl2CuN2O10", "space_group": "P-1", "property": "magnetic ground state among collinear orders", "method": {"name": "r²SCAN+rVV10", "program": "dft", "known_error": "On insulators without a U in our tests, it told rightly whether a magnet has a net moment or is an antiferromagnet in 124 of 135, missed measured ordered moments by 0.4 μB on average, and gave an order to 9 of 22 that really have none. Its competing phases and elements may have used any of our builds. Put on one zero, their energies agreed within 0.13 meV per atom in nine of ten, but about one magnetic run in fifty ended in another state."}, "notes": ["The moments are spins alone, and a site's is that within a sphere whose radius is about 0.4 of its atom's shortest bond.", "A label such as N1 counts that element's sites, in the structure's order.", "This is the lowest state found from 17 collinear starts.", "Without a U, the gap in r²SCAN+rVV10 of a compound with moments on an open d shell can be several times too narrow."], "caution": "Some of these results are doubtful; see the notes after them.", "values": {"magnetic_order": "ferromagnetic", "kind_of_order_is_decided_in_this_method": false, "net_moment_μB_per_formula_unit": 1.0, "magnetisation_T": 0.03, "site_moments_μB": {"N1": 0.06, "N2": 0.06, "Cu": 0.69}}, "structure": {"cell": {"a": 7.657, "b": 10.39, "c": 10.626, "alpha": 76.58, "beta": 74.75, "gamma": 81.15}, "sites": [["N", "2i", 0.0995, 0.4309, 0.2583], ["N", "2i", 0.3401, 0.23, 0.2004], ["H", "2i", 0.0335, 0.7537, 0.0014], ["H", "2i", 0.0644, 0.7919, 0.4136], ["H", "2i", 0.0875, 0.4791, 0.6018], ["H", "2i", 0.1358, 0.2692, 0.7617], ["H", "2i", 0.1678, 0.6937, 0.513], ["H", "2i", 0.1754, 0.0084, 0.4103], ["H", "2i", 0.2624, 0.6452, 0.8223], ["H", "2i", 0.3023, 0.0435, 0.4906], ["H", "2i", 0.3273, 0.9605, 0.9642], ["H", "2i", 0.3678, 0.7786, 0.1558], ["H", "2i", 0.4751, 0.453, 0.7652], ["H", "2i", 0.4804, 0.0501, 0.2614], ["Cu", "2i", 0.1547, 0.2549, 0.3649], ["C", "2i", 0.0147, 0.4676, 0.7052], ["C", "2i", 0.053, 0.6627, 0.0727], ["C", "2i", 0.041, 0.3493, 0.7962], ["C", "2i", 0.1746, 0.556, 0.0315], ["C", "2i", 0.1938, 0.4416, 0.1297], ["C", "2i", 0.2795, 0.5576, 0.8985], ["C", "2i", 0.3205, 0.3322, 0.0979], ["C", "2i", 0.398, 0.4513, 0.867], ["C", "2i", 0.4235, 0.3356, 0.9664], ["C", "2i", 0.4278, 0.8765, 0.9505], ["C", "2i", 0.4494, 0.7748, 0.0562], ["C", "2i", 0.4643, 0.1289, 0.1773], ["O", "2i", 0.0552, 0.8572, 0.7191], ["O", "2i", 0.052, 0.7126, 0.4853], ["O", "2i", 0.0827, 0.0585, 0.0856], ["O", "2i", 0.1273, 0.9347, 0.2924], ["O", "2i", 0.1632, 0.0438, 0.7557], ["O", "2i", 0.1888, 0.071, 0.4627], ["O", "2i", 0.3213, 0.3298, 0.4887], ["O", "2i", 0.3622, 0.6524, 0.5731], ["O", "2i", 0.4729, 0.8641, 0.5227], ["O", "2i", 0.4985, 0.2529, 0.6493], ["Cl", "2i", 0.0055, 0.9758, 0.7757], ["Cl", "2i", 0.496, 0.2661, 0.512]], "relaxed_in": "r²SCAN+rVV10", "starting_structure": "a measured one from the Crystallography Open Database"}, "ground_state": {"method": "r²SCAN+rVV10", "program": "dft", "energy_above_hull_meV_per_atom": 583}, "notes_on_the_results": {"notes": ["The lowest orders that were compared lie within 1 meV per magnetic atom of each other, so in this method the crystal would order only below about 10 K, if at all, unless other pairs of spins couple more strongly.", "The magnetic order is undecided, since the lowest states are too close to rank with confidence. One of them has opposed spins and no net moment, and the values are for another."]}}